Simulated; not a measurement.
{"material": "amorphous Si₄₀Al₃₁Hf₂₉ oxide", "nominal_atomic_percent": {"Al": 10.9, "Hf": 10.19, "O": 64.85, "Si": 14.06}, "how_its_cells_were_made": "The learned potential PET-MAD-S 1.6 cooled 6 melts of about 100 atoms (starting temperature 4100 to 4500 K) at 89 to 98 K/ps, with its pressure corrected to DFT's, to 45% of their starting temperature, and then to 300 K in a few ps. VASP, in r²SCAN+rVV10 without spin, then relaxed each glass's atoms and volume at 0 K. Springs kept the hot anions from pairing. So fast a quench leaves more disorder than a real glass has, and the composition may really crystallise or unmix.", "cell": "Number 3 of 6. One cell's values scatter about the glass's.", "atoms_in_the_cell": {"Al": 10, "Hf": 10, "O": 63, "Si": 14}, "structure": {"method": "A learned potential's quench, last relaxed in r²SCAN+rVV10 by our DFT code.", "cubic_cell_side_angstrom": 10.866, "positions_angstrom": {"Al": [[1.29, 5.86, 4.99], [8.28, 7.24, 4.08], [9.94, 2.25, 4.7], [2.44, 0.68, 9.05], [4.79, 1.64, 8.86], [0.7, 0.39, 0.26], [9.78, 4.78, 2.77], [0.66, 0.41, 3.35], [7.31, 1.85, 9.15], [4.74, 3.73, 2.95]], "Hf": [[10.25, 10.86, 7.48], [5.63, 9.56, 8.34], [3.02, 0.23, 6.09], [1.73, 3.63, 9.28], [2.05, 8.29, 10.41], [4.47, 6.8, 0.88], [3.01, 1.9, 1.2], [3.4, 9.62, 3.08], [0.45, 7.6, 2.35], [6.01, 0.74, 0.91]], "O": [[2.11, 8.94, 1.81], [6.78, 6.58, 3.64], [3.57, 9.12, 5.21], [2.43, 6.94, 6.29], [2.27, 4.49, 4.8], [4.52, 8.15, 7.44], [0.12, 8.21, 0.27], [10.06, 9.82, 5.87], [9.8, 0.61, 3.93], [9.4, 3.85, 1.26], [9.99, 10.66, 0.38], [0.64, 5.04, 10.28], [4.02, 8.24, 10.49], [8.72, 3.17, 3.79], [6.72, 8.47, 9.47], [0.3, 5.97, 6.67], [4.99, 3.03, 1.28], [1.39, 0.21, 7.58], [0.72, 2.32, 3.94], [4.07, 1.12, 10.59], [3.16, 2.32, 8.55], [6.2, 0.43, 9.55], [4.86, 0.67, 5.53], [8.6, 3.48, 9.32], [2.37, 5.09, 8.12], [3.24, 2.78, 3.18], [8.83, 1.37, 8.28], [8.75, 6.59, 5.64], [2.24, 6.55, 0.87], [8.59, 8.42, 0.32], [0.55, 5.27, 2.15], [6.44, 9.75, 0.97], [6.37, 7.12, 0.84], [4.2, 0.33, 2.14], [1.35, 0.82, 1.81], [1.48, 7.58, 8.66], [9.9, 9.53, 8.94], [4.57, 7.93, 2.81], [2.56, 2.08, 5.74], [6.15, 1.87, 7.53], [2.08, 10.77, 4.24], [8.28, 9.0, 4.06], [9.08, 4.21, 6.92], [9.47, 6.62, 2.89], [5.75, 2.99, 9.6], [6.74, 10.28, 6.88], [1.78, 10.23, 10.13], [0.17, 3.03, 8.36], [7.39, 1.46, 5.19], [10.05, 1.93, 6.39], [1.44, 7.18, 3.92], [6.93, 1.38, 2.58], [7.7, 1.92, 0.11], [2.39, 3.8, 0.69], [10.47, 4.86, 4.63], [6.06, 3.44, 3.98], [4.68, 6.69, 5.17], [1.47, 1.74, 10.32], [4.57, 5.17, 10.63], [7.06, 4.44, 0.42], [3.94, 0.0, 8.14], [10.76, 9.43, 3.25], [4.57, 5.47, 2.73]], "Si": [[9.53, 2.9, 7.84], [9.81, 9.22, 10.54], [5.58, 3.97, 10.86], [9.57, 9.86, 4.32], [6.3, 0.86, 6.24], [9.7, 5.39, 6.02], [1.41, 5.11, 0.8], [7.0, 8.44, 0.19], [8.35, 3.46, 0.13], [1.63, 6.4, 7.62], [7.23, 2.36, 3.81], [3.85, 7.75, 6.05], [5.22, 6.67, 3.67], [2.18, 2.95, 4.46]]}}, "density": {"method": "The volume that VASP's r²SCAN+rVV10 gave after the learned potential's quench.", "known_error": "It was 4% from the measured density (root mean square) in 45 oxide glasses and dense films.", "g_per_cm3": 4.47}, "thermal_conductivity": {"method": "Calculated by the harmonic theory of Allen and Feldman, in r²SCAN+rVV10 without spin, by our plane-wave PAW DFT code. That relaxed the cell's atoms again at its volume, to 0.003 eV/Å, and found its force constants by perturbation theory, at 500 eV and Γ. They were interpolated to 4×4×4 wavevectors, with the long-ranged forces of the Born charges. A mode's diffusivity sums its couplings to the others by the heat flux, and we gave that sum's delta function a Gaussian's standard deviation of 1.4 meV, which is four spacings of the lower half of the modes. The modes have Bose–Einstein statistics, and the structure is frozen at every temperature. Anharmonicity, the long free paths of sound waves, any electrons' heat and a film's interfaces are left out.", "known_error": "It usually reads low, and it failed its check on films. For about 55 bulk oxide glasses at room temperature, it gave a median 0.8 of the measured value, and 0.65 to 1.1 for eight in ten. About a quarter of those were measured as diffusivities, which we multiplied by our own heat capacities. For 19 oxide and nitride films the median was 0.8 too, but that range was 0.5 to 1.6, and it predicted the changes between one laboratory's films no better than assuming none. In–Zn and In–Ga–Zn oxides read 0.45 to 0.75, and no oxide of Hf or Zr could be checked. Other temperatures are nearly unchecked, and the cold values can be much lower still, as Si₃N₄'s was at 100 K.", "at_300_k_w_per_m_k": 0.67, "along_x_y_and_z_at_300_k_w_per_m_k": [0.717, 0.591, 0.701], "by_temperature_w_per_m_k": {"100 K": 0.309, "150 K": 0.441, "200 K": 0.539, "250 K": 0.613, "300 K": 0.67, "400 K": 0.746, "500 K": 0.792, "600 K": 0.822}}, "dielectric_response": {"method": "Perturbation theory in r²SCAN+rVV10 by our DFT code, on a shifted 2×2×2 mesh, with the ions' part from the harmonic modes at Γ. One soft mode can dominate that part in a cell.", "known_error": "These weren't themselves checked against measurements. In 356 oxide cells both constants were a median 2% above those of a method in VASP, whose static constant erred by about 25% against measured oxides. That one was 1.6 to 1.8 times too high for five of nine films with much La or Zr, and only 0.4 to 0.6 of the four highest measured constants, those of Nb₂O₅, SrTa₂O₆, LaLuO₃ and a bismuth borate.", "electronic_dielectric_constant": 2.83, "static_dielectric_constant": 7.65, "mean_born_charges_e": {"Al": 2.83, "Hf": 4.37, "O": -1.9, "Si": 3.4}}, "run_times": ["r²SCAN+rVV10 relaxation, perturbation theory with a field and Allen–Feldman sums in our DFT code (97 atoms): 491 s on 16 vCPUs (AMD EPYC)."]}